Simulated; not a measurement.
{"formula": "Cu3Al", "space_group": "Fm-3m", "property": "thermal expansion", "method": {"name": "the quasi-harmonic approximation to first order (Grüneisen's relation), by finite displacements in r²SCAN", "program": "The DFT code for the forces and stresses, with our own scripts for the phonons and their sums", "known_error": "In our test of r²SCAN on 24 metals, mostly elements, the mean coefficient near 300 K was typically 10% from the measured one, and nine in ten were within 27%."}, "notes": ["The phonons are frozen waves at 5 special wavevectors, in supercells of up to 16 atoms, with the crystal pulled and pushed by up to 0.8%.", "The modes and the stiffness are kept as at 0 K, so above 300 K a real crystal's coefficient usually rises further than these do.", "The full quasi-harmonic approximation, which lets the crystal soften as it swells, is no surer than the first order. Here the full approximation takes each frequency as a straight line in the strain. In our test on seven cubic crystals, a fifth to a third of its rise over the first-order value came from that simplification.", "The listed modes are at the volume of 0 K, and their Grüneisen parameters are for pressure from all sides. A single mode's is less sure than a group's, above all at a low frequency.", "Left out are defects, melting and other changes of phase, and any anharmonicity beyond the modes' shift with strain.", "In our test the first-order coefficient in plain r²SCAN was 15% too low for Ti, and 11% for Cu.", "A mean coefficient is over the directions, and at one temperature unless a range is named. The bulk moduli are Reuss's bound. Those at 0 and 300 K are the static lattice's at those temperatures' volumes, so they have only the softening that comes from swelling. The modes are grouped by frequency, and their Grüneisen parameters are weighted by heat capacity. Those, the thermal pressures and any compliances are at the volume of 0 K with zero-point motion, and the mean coefficient is the thermal pressure over three times the modulus there.", "Wavevectors q are in the reciprocal axes of the conventional cell.", "The remaining notes are on the crystal's structure and ground state.", "A real form can lie above another if it is made at high pressure or temperature. DFT can also misrank two forms, as r²SCAN puts rutile above anatase, and hcp Co above bcc."], "caution": "Some of these results are doubtful; see the notes after them.", "structure": {"cell": {"a": 5.782}, "sites": [["Cu", "4a", 0, 0, 0], ["Cu", "8c", 0.25, 0.25, 0.25], ["Al", "4b", 0.5, 0.5, 0.5]], "relaxed_in": "r²SCAN", "starting_structure": "a calculated one from the Materials Project"}, "values": {"mean_linear_expansion_at_300_K_1e-6_per_K": 16.2, "mean_linear_expansion_by_temperature_1e-6_per_K": {"100 K": 10.8, "200 K": 15.0, "300 K": 16.2, "400 K": 16.6, "500 K": 16.9, "700 K": 17.1, "1000 K": 17.2, "1300 K": null}, "mean_linear_expansion_from_300_to_1000_K_1e-6_per_K": 17.0, "fully_quasi_harmonic_expansion_at_300_K_1e-6_per_K": 18.0, "mean_gruneisen_parameter_at_300_K": 2.24, "mean_frequency_by_third_of_the_modes_cm-1": {"lowest": 91, "middle": 177, "highest": 281}, "gruneisen_parameter_by_third_of_the_modes": {"lowest": 2.6, "middle": 2.1, "highest": 2.0}, "part_of_mean_expansion_by_third_of_the_modes_1e-6_per_K": {"lowest": 6.7, "middle": 5.1, "highest": 4.3}, "thermal_pressure_at_300_K_MPa_per_K": 7.1, "zero_point_swelling_percent_of_volume": 0.63, "volume_at_300_K_Å3_per_atom": 12.28, "density_at_300_K_g_per_cm3": 7.36, "static_bulk_modulus_GPa": 151, "bulk_modulus_at_0_K_GPa": 147, "bulk_modulus_at_300_K_GPa": 141, "heat_capacity_at_constant_pressure_at_300_K_J_per_K_mol_atoms": 24.1, "specific_heat_at_300_K_J_per_g_K": 0.443, "electrons_part_of_heat_capacity_J_per_K_mol_atoms": 0.2, "calculated_wavevectors": [{"at": "q = (1/4, 1/4, 1/4)", "percent_of_zone": 12.5, "modes_as_cm-1_and_gruneisen_parameter": [[55, 1.9], [55, 1.9], [104, 2.5], [136, 2.6], [136, 2.6], [144, 2.0], [204, 2.19], [205, 2.34], [205, 2.34], [299, 1.86], [300, 1.87], [300, 1.87]]}, {"at": "q = (1/2, 0, 0)", "percent_of_zone": 12.5, "modes_as_cm-1_and_gruneisen_parameter": [[88, 2.9], [88, 2.9], [109, 2.0], [109, 2.0], [116, 2.3], [162, 2.2], [191, 2.21], [213, 2.24], [213, 2.24], [298, 1.82], [304, 1.89], [304, 1.89]]}, {"at": "q = (3/4, 1/4, 1/4)", "percent_of_zone": 37.5, "modes_as_cm-1_and_gruneisen_parameter": [[45, 4.4], [90, 2.2], [98, 2.1], [141, 2.0], [153, 2.0], [163, 1.9], [190, 2.12], [205, 2.18], [209, 2.24], [301, 1.81], [307, 1.91], [308, 1.86]]}, {"at": "q = (1/2, 1/2, 0)", "percent_of_zone": 25.0, "modes_as_cm-1_and_gruneisen_parameter": [[20, 5.7], [95, 2.2], [96, 2.2], [140, 1.7], [159, 2.3], [166, 2.0], [192, 2.28], [197, 2.3], [207, 2.14], [304, 1.89], [304, 1.87], [305, 1.83]]}, {"at": "W", "percent_of_zone": 12.5, "modes_as_cm-1_and_gruneisen_parameter": [[89, 2.1], [92, 2.3], [92, 2.3], [103, 2.3], [169, 1.8], [171, 1.84], [190, 2.05], [190, 2.05], [221, 2.31], [305, 1.84], [305, 1.84], [309, 1.9]]}]}, "measured": ["Measured on Cu3Al (phase not stated): heat capacity 97.24 J/(mol K) (290 to 373 K, mean over 17-100 C)."], "ground_state": {"method": "r²SCAN", "program": "dft", "energy_above_hull_meV_per_atom": 17, "magnetic_order": "none"}, "notes_on_the_results": {"notes": ["As a check, a set that samples the zone more coarsely (3 special wavevectors, in supercells of up to 16 atoms) gives a mean coefficient of 16.3 × 10⁻⁶/K and a mean Grüneisen parameter of 2.26. Both sets were chosen from the lattice alone, since none of the learned potentials could guide the choice.", "By 1300 K its mean length has changed by over 1.7%, beyond which this first-order theory isn't trusted. At face value, and if the crystal stays solid, its mean coefficient is 17.3 × 10⁻⁶/K at 1300 K, which isn't counted as a result.", "In the coarser set of wavevectors, the Grüneisen parameters of the groups of modes differ by up to 0.06, and their mean frequencies by up to 1%.", "No mode at these wavevectors has a negative Grüneisen parameter.", "In DFT the crystal has no imaginary mode at the wavevectors that were calculated for these numbers, at the volume that it has at rest. The electrons are smeared by 0.25 eV, which can hide an instability that comes from states near the Fermi level. But in the learned potentials PET-OMAD, PET-MAD and PET-OMat, which relax the structure in place of DFT, the crystal has imaginary modes of 32i, 21i and 32i cm⁻¹ at rest or under a slight strain. None of the distortions that DFT tried, frozen in with nothing relaxed, lowers its energy noticeably. If it has a very soft mode after all, so few wavevectors miss what that adds.", "In its harmonic spectrum, by frozen waves, a mode at Γ or on the zone's boundary is too soft, beside the calculation's noise, to be sure of its frequency or that it's real.", "The remaining notes are on the crystal's structure and ground state.", "The crystal lies 17 meV per atom above another structure of this formula, one from the Materials Project in space group Pmmn."]}, "run_times": {"this_property": ["The learned potential PET-OMAD, relaxation, and quasi-harmonic phonons in supercells (4-atom unit cell): 29 s on 4 vCPUs (AMD EPYC).", "The learned potential PET-MAD, relaxation, and quasi-harmonic phonons in supercells (4-atom unit cell): 41 s on 4 vCPUs (AMD EPYC).", "The learned potential PET-OMat, relaxation, and quasi-harmonic phonons in supercells (4-atom unit cell): 32 s on 4 vCPUs (AMD EPYC).", "The learned potential PET-MAD, search for soft phonons and shears in small supercells, with nothing relaxed (4-atom unit cell, 11 irreducible q-points): 23 s on 4 vCPUs (AMD EPYC).", "The learned potential PET-OMat, search for soft phonons and shears in small supercells, with nothing relaxed (4-atom unit cell, 11 irreducible q-points): 17 s on 4 vCPUs (AMD EPYC).", "r²SCAN single point, 11 runs: from 7 s (4 atoms, 14×14×14 k-mesh) to 22 s (12 atoms, 576 k-points) on 4 vCPUs (AMD EPYC), summing to 2.3 min.", "r²SCAN single point, 25 runs: from 9 s (16 atoms, 490 k-points) to 32 s (16 atoms, 160 k-points) on 16 vCPUs (AMD EPYC), summing to 9.0 min.", "Together these used 2.7 vCPU-hours."]}}